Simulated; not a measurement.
{"subject": "Segregation of Nb to the coincidence interface of Mo(110) with Ti(0001)", "series": ["Guests at the coincidence interface of Mo(110) with Ti(0001), in which the guest changes", "Nb at the interfaces of Mo (bcc), in which the other material or the faces that meet changes"], "method": "Plane-wave PAW r²SCAN, at a cutoff of 450 eV, with no spin–orbit coupling, zero-point energy or entropy. The periodic cell has 146 sites and one guest for every 1.05 nm² of the interface, 7.7 Å from its images. Its size is fixed, and its second interface, whose atoms are held, is 13.4 Å away across the Mo. The learned potential PET-MAD proposed forms at the interface from 45 starts. r²SCAN relaxed 7 of those forms, mostly the likeliest to be lowest. The perfect crystal, in a cell of 128 sites, was searched likewise. The starts had the guest both on sites and in holes, and an atom that it replaces goes to the perfect crystal. A guest beside a vacancy wasn't tried, and a large one may lie lower there. Nor was it tried on the sites of the Ti or inside that, where it may lie lower. Relaxations ran to 0.015 eV/Å, looser than the program's default, on 3 k-points with a Gaussian smearing of 0.25 eV. Each energy is a single point on 24 k-points, at a smearing of 0.15 eV, with a search for lower electronic states, extrapolated to no smearing. In those the program solves a few k-points and interpolates to the rest, which isn't its default, and the search's trials take a coarser mesh. The other cells' meshes are about as dense. The other methods are such single points on r²SCAN's lowest structures, scaled to their own volume of Mo: PBEsol (330 eV, lengths × 0.9932) and RPBE (330 eV, lengths × 1.008). Neighbours are an element's atoms up to 1.25 times as far as its nearest. A Bader charge is left out where the program warned that the basins are ill-defined. A segregation energy is a form's energy less that of the guest's lowest form in the perfect crystal, so a negative one means that the interface binds it. Whether the guest would dissolve or precipitate isn't tested.", "known_errors": "In our tests on 6 cases at interfaces, twice the area moved the lowest segregation energy by 0.04 eV on average (8% of the mean size, and at most 0.11 eV), and the change in the work of separation by 0.07 eV on average (8% of the mean size, and at most 0.18 eV). Harder searches on other potentials found a form over 0.05 eV lower, in the bulk or at the interface, in none of 20 random cases, and on the faces in 4 of 20. None of those tests had a compound wire or SiO2. ", "lab_check": "Too few measurements could be compared to pass or fail our segregation energies at interfaces. Against the only one, a loosely measured enthalpy at Al's interface with Al₂O₃, r²SCAN bound the guest too weakly, by 57% of the measured size.", "clean_interface": {"method": "r²SCAN", "surface_cells_of_wire_and_partner": [15, 14], "angle_between_their_shortest_lattice_vectors_deg": 0.4, "wire_strain_percent": 0, "partner_principal_strains_percent": [1.4, -0.6], "wire_thickness_A": 13.4, "partner_thickness_A": 9.2, "wire_atoms_in_a_full_layer": 15, "wire_atoms_added_at_the_interface": 0, "wires_outer_layers": [{"atoms": 15, "spacing_from_the_partners_first_layer_A": 2.27}], "pairs_across_the_interface": {"Mo-Ti": {"shortest_A": 2.65, "within_3.77_A": {"pairs_per_nm2": 53.2, "mean_A": 3.0}}}, "work_of_separation_J_m2": 4.78, "work_of_parting_one_layer_within_the_wire_J_m2": 5.77, "partner": "Every layer of it has distorted, by 0.18 to 0.34 Å.", "found_by": "learned potentials' searches over translations and the number of the wire's atoms, with the lowest forms relaxed in r²SCAN. The orientation and termination were chosen, and the interface was kept sharp."}, "doubts": ["Some of these results are doubtful; see the notes after them."], "in_the_perfect_crystal": [{"form": "in place of Mo", "r²SCAN": {"site_without_the_guest": {"neighbours": "14 Mo at a mean 2.91 Å", "Voronoi_volume_A3": 15.6}, "guest_to_neighbours_A": {"Mo": [2.75, 2.75, 2.75, 2.75, 2.75, 2.75, 2.75, 2.75, 3.16, 3.16, 3.16, 3.16, 3.16, 3.16]}, "guest_Voronoi_volume_A3": 15.9, "largest_move_of_the_host_A": 0.02, "guest_Bader_charge_e": 0.69, "guest_Hirshfeld_moment_muB": 0.0}, "PBEsol": {"guest_Hirshfeld_moment_muB": 0.0}, "RPBE": {"guest_Hirshfeld_moment_muB": 0.0}}], "at_the_interface": [{"form": "interstitial, 1.1 Å from the plane, towards the Ti", "such_places_per_nm2": 0.95, "r²SCAN": {"nearest_site_of_the_clean_cell_A": 1.54, "guest_to_neighbours_A": {"Ti": [2.62, 2.65, 2.65, 2.74, 2.75, 3.0, 3.21, 3.24], "Mo": [2.75, 2.83, 3.2, 3.21]}, "guest_Voronoi_volume_A3": 16.4, "largest_move_of_the_host_A": 1.1, "guest_Hirshfeld_moment_muB": 0.0, "segregation_energy_eV": -0.03}, "PBEsol": {"guest_Hirshfeld_moment_muB": 0.0}, "RPBE": {"guest_Hirshfeld_moment_muB": 0.0}}, {"form": "in place of Mo, 3.3 Å from the plane", "such_places_per_nm2": 0.95, "r²SCAN": {"site_without_the_guest": {"neighbours": "14 Mo at a mean 2.90 Å", "Voronoi_volume_A3": 15.6}, "guest_to_neighbours_A": {"Mo": [2.69, 2.75, 2.75, 2.75, 2.75, 2.75, 2.75, 2.76, 3.13, 3.15, 3.16, 3.16, 3.16, 3.17]}, "guest_Voronoi_volume_A3": 15.9, "largest_move_of_the_host_A": 0.04, "guest_Hirshfeld_moment_muB": 0.0, "segregation_energy_eV": 0.09}}, {"form": "in place of Mo, 3.3 Å from the plane", "such_places_per_nm2": 0.95, "r²SCAN": {"site_without_the_guest": {"neighbours": "14 Mo at a mean 2.91 Å", "Voronoi_volume_A3": 15.6}, "guest_to_neighbours_A": {"Mo": [2.7, 2.74, 2.75, 2.75, 2.75, 2.75, 2.76, 2.76, 3.15, 3.15, 3.16, 3.17, 3.17, 3.17]}, "guest_Voronoi_volume_A3": 15.9, "largest_move_of_the_host_A": 0.04, "guest_Hirshfeld_moment_muB": 0.0, "segregation_energy_eV": 0.09}}, {"form": "in place of Mo, 3.4 Å from the plane (the tightest site)", "such_places_per_nm2": 0.95, "r²SCAN": {"site_without_the_guest": {"neighbours": "14 Mo at a mean 2.90 Å", "Voronoi_volume_A3": 15.5}, "guest_to_neighbours_A": {"Mo": [2.67, 2.74, 2.75, 2.75, 2.75, 2.76, 2.76, 2.76, 3.13, 3.14, 3.15, 3.16, 3.17, 3.17]}, "guest_Voronoi_volume_A3": 15.8, "largest_move_of_the_host_A": 0.05, "guest_Hirshfeld_moment_muB": 0.0, "segregation_energy_eV": 0.1}}, {"form": "in place of Mo, 1.1 Å from the plane", "such_places_per_nm2": 0.95, "r²SCAN": {"site_without_the_guest": {"neighbours": "10 Mo at a mean 2.90 Å and 3 Ti at a mean 2.92 Å", "Voronoi_volume_A3": 16.2}, "guest_to_neighbours_A": {"Mo": [2.73, 2.75, 2.75, 2.77, 2.79, 2.79, 3.16, 3.17, 3.19, 3.22], "Ti": [2.8, 2.89, 3.17]}, "guest_Voronoi_volume_A3": 16.8, "largest_move_of_the_host_A": 0.13, "guest_Hirshfeld_moment_muB": 0.0, "segregation_energy_eV": 0.18}}, {"form": "in place of Mo, 1.1 Å from the plane (the roomiest site)", "such_places_per_nm2": 0.95, "r²SCAN": {"site_without_the_guest": {"neighbours": "10 Mo at a mean 2.91 Å and 4 Ti at a mean 3.09 Å", "Voronoi_volume_A3": 16.4}, "guest_to_neighbours_A": {"Mo": [2.74, 2.74, 2.76, 2.76, 2.79, 2.8, 3.17, 3.17, 3.2, 3.21], "Ti": [2.82, 2.84, 3.36, 3.36]}, "guest_Voronoi_volume_A3": 16.9, "largest_move_of_the_host_A": 0.07, "guest_Hirshfeld_moment_muB": 0.0, "segregation_energy_eV": 0.19}}], "lowest_form": {"segregation_energy_eV": {"r²SCAN": -0.03, "PBEsol": -0.36, "RPBE": 0.12}, "agreement": "The methods disagree on the sign. In PBEsol the interface binds the guest. In RPBE the guest prefers the bulk. In r²SCAN the value is within 0.05 eV of zero. They span 0.48 eV, or 133% of the largest."}, "cohesion": {"method": "The cell is parted between its two materials by 13 Å of vacuum, with a dipole correction, and relaxed. The change in the work of separation is the guest's energy on the faces less that in its lowest form at the interface (Rice and Wang's measure), so a positive one strengthens it and a negative one embrittles it. This is ideal brittle parting, with no plasticity, and it matters only as far as the guest gathers there. r²SCAN relaxed 7 of the potential's forms on the faces. The two materials stay joined at the cell's second interface.", "lab_check": "This sort missed its lab check, of the sign of a guest's effect on adhesion. With the guest in the lowest form that counted on either face, r²SCAN (in some cases r²SCAN+rVV10) had the right sign in 12 of 13 cases where it lowers a measured adhesion, and in 6 of 11 where it raises one (3 of 11 before we found values on oxides' faces unsound, and stopped counting them). With the guest kept on the wire's face those were 9 of 13 and 9 of 11. Most of the measurements are loose, and a bare face can be far more reactive than a real one.", "doubts": ["Some of these results are doubtful; see the notes after them."], "with_the_guest_on_the_face_of_the_wire": {"form": "in place of Mo, in the outermost plane of the face of Mo", "r²SCAN": {"site_without_the_guest": {"neighbours": "10 Mo at a mean 2.87 Å"}, "guest_to_neighbours_A": {"Mo": [2.76, 2.76, 2.76, 2.76, 2.76, 2.76, 3.16, 3.16, 3.16, 3.16]}, "largest_move_of_the_host_A": 0.04, "guest_Bader_charge_e": 0.52, "guest_Hirshfeld_moment_muB": 0.0, "change_in_work_function_eV": -0.01, "segregation_energy_eV": -0.19}, "PBEsol": {"guest_Hirshfeld_moment_muB": 0.0}, "RPBE": {"guest_Hirshfeld_moment_muB": 0.0}, "change_in_work_of_separation_eV_per_guest": {"r²SCAN": -0.16, "PBEsol": 0.17, "RPBE": -0.27}, "at_this_coverage": {"r²SCAN": {"J_m2": -0.02, "percent_of_the_clean_work": -0.5}}, "agreement": "The methods disagree on the sign. In r²SCAN and RPBE it lowers the work of separation of the interface. In PBEsol it raises the work of separation of the interface. They span 0.44 eV, or 163% of the largest."}, "with_the_guest_on_the_face_of_the_other_material": {"form": "added, 1.6 Å beyond the outermost plane of the face of Ti", "r²SCAN": {"guest_to_neighbours_A": {"Ti": [2.37, 2.75]}, "largest_move_of_the_host_A": 0.5, "guest_Hirshfeld_moment_muB": 1.72, "change_in_work_function_eV": -0.21, "segregation_energy_eV": 1.79}, "PBEsol": {"guest_Hirshfeld_moment_muB": 1.06}, "RPBE": {"guest_Hirshfeld_moment_muB": 1.39}, "change_in_work_of_separation_eV_per_guest": {"r²SCAN": 1.82, "PBEsol": 2.26, "RPBE": 1.6}, "at_this_coverage": {"r²SCAN": {"J_m2": 0.28, "percent_of_the_clean_work": 5.8}}, "agreement": "The methods agree on the sign. In r²SCAN, PBEsol and RPBE it raises the work of this parting, which isn't the easiest. They span 0.66 eV, or 29% of the largest."}, "notes_on_the_results": {"doubts": ["In r²SCAN and RPBE, on the faces, the cell without the guest is magnetic, which may be an artefact."]}}, "structure": {"about": "The lowest form at the interface, relaxed in r²SCAN, in Å, from the guest outwards. The interface is normal to z.", "cell": [[0.0, 7.718, 0.0], [-13.643, 0.0, 0.0], [-0.46, 0.285, 22.588]], "atoms": "Nb 0.00 0.00 0.00; Ti 0.88 -2.46 -0.06; Ti -0.88 2.50 -0.11; Ti -2.65 -0.06 -0.11; Ti 2.73 0.24 -0.02; Mo -0.84 -1.26 -2.30; Ti 1.02 0.52 2.51; Mo 0.98 1.34 -2.28; Ti -0.95 -1.62 2.34; Mo -1.76 1.31 -2.32; Mo 1.90 -1.21 -2.29; Ti -1.93 1.11 2.32; Ti -1.81 -2.68 -0.12; Ti 1.85 2.82 -0.05; Ti 2.02 -2.37 2.47; Ti 0.04 3.32 2.39; Ti 3.65 -2.36 0.00; Ti -3.56 2.54 -0.07; Mo -3.58 -1.26 -2.30; Mo 0.07 -3.82 -2.30; Mo 0.08 0.06 -4.50; Mo 3.70 1.39 -2.26; Ti 3.08 2.46 2.38; Ti -3.83 -1.17 2.31; Ti 4.06 -0.36 2.34; Ti 0.58 -1.38 4.67; Ti -0.47 1.54 4.67; Ti -4.48 -2.60 -0.04; Mo 2.79 -3.76 -2.27; Mo -2.67 -3.84 -2.30; Mo -4.49 1.33 -2.29; Mo -2.66 0.05 -4.50; Ti -2.33 -0.60 4.65; Mo 0.99 -2.51 -4.49; Mo 4.61 -1.19 -2.26; Mo -0.83 2.63 -4.50; Mo 2.81 0.07 -4.48; Ti -2.87 3.83 2.31; Ti 4.60 2.75 -0.02; Ti -5.37 0.02 -0.02; Ti 2.72 0.71 4.64; Mo -1.75 -2.52 -4.51; Ti 5.51 0.15 -0.02; Mo 1.90 2.64 -4.49; Ti -4.80 1.54 2.31; Ti -1.38 -3.37 4.65; Ti 1.66 3.45 4.65; Ti -3.32 2.14 4.64; Ti 3.67 -2.02 4.64; Mo -3.57 2.62 -4.49; Ti 5.00 -3.11 2.33; Mo 3.72 -2.51 -4.48; Ti 5.95 1.89 2.34; Mo -6.31 -1.22 -2.27; Ti -6.29 2.63 -0.02; Mo -4.48 -2.52 -4.49; Mo -0.83 -1.23 -6.71; Ti 6.42 -2.47 -0.02; Mo 0.99 1.34 -6.70; Ti -4.28 -2.84 4.63; Mo 6.43 1.36 -2.27; Mo 4.62 2.64 -4.47; Ti 0.97 0.50 6.87; Mo -5.40 -3.81 -2.28; Ti -5.24 -0.12 4.63; Mo -5.39 0.05 -4.48; Mo 5.52 -3.77 -2.27; Mo -1.74 1.34 -6.71; Mo 1.91 -1.23 -6.70; Mo 5.53 0.06 -4.47; Ti -5.77 -3.50 2.32; Ti -6.73 -0.81 2.33; Ti 4.58 2.99 4.65; Ti -1.03 -1.46 6.98; Ti 5.54 0.27 4.65; Ti -2.00 1.27 6.99; Ti 2.00 -2.44 6.87; Mo -3.56 -1.23 -6.71; Mo 0.08 -3.80 -6.71; Ti -0.06 3.42 6.96; Mo 3.73 1.35 -6.70; Ti 3.03 2.36 6.94; Ti 4.01 -0.46 6.97; Ti -3.90 -1.09 6.97; Mo -2.65 -3.80 -6.71; Mo -6.30 2.63 -4.48; Ti -6.20 2.58 4.64; Mo -4.47 1.34 -6.71; Mo 2.82 -3.80 -6.70; Mo 6.44 -2.51 -4.47; Mo 4.63 -1.22 -6.70; Ti 6.48 -2.44 4.64; Ti -2.95 -3.76 6.97; Ti -4.86 1.57 6.97; Mo 0.09 0.06 -8.93; Ti 4.97 -3.19 6.97; Mo -0.35 0.29 9.26; Mo -6.28 -1.23 -6.71; Mo 1.00 -2.51 -8.92; Mo -2.64 0.05 -8.94; Ti 5.92 1.84 6.96; Mo -0.82 2.63 -8.93; Mo 2.83 0.06 -8.92; Mo 6.45 1.35 -6.71; Mo -5.38 -3.80 -6.71; Mo -1.73 -2.52 -8.94; Mo 5.54 -3.80 -6.70; Mo 1.92 2.63 -8.92; Mo 0.56 -2.25 9.23; Mo 2.37 0.37 9.23; Mo -3.06 0.26 9.22; Ti -5.81 -3.50 6.96; Ti -6.76 -0.84 6.96; Mo -2.16 -2.32 9.24; Mo -1.26 2.84 9.27; Mo 1.47 2.91 9.22; Mo -3.55 2.63 -8.95; Mo 3.74 -2.51 -8.93; Mo 3.29 -2.17 9.25; Mo -4.46 -2.52 -8.95; Mo 4.65 2.63 -8.93; Mo -3.97 2.86 9.21; Mo -5.37 0.06 -8.95; Mo 5.56 0.07 -8.94; Mo 5.10 0.43 9.22; Mo 4.20 3.00 9.25; Mo -4.89 -2.26 9.20; Mo -5.80 0.35 9.20; Mo 6.01 -2.16 9.21; Mo 1.02 1.33 -11.11; Mo -6.27 2.64 -8.95; Mo -0.80 -1.26 -11.14; Mo 6.46 -2.51 -8.94; Mo 1.92 -1.23 -11.11; Mo -1.72 1.32 -11.15; Mo -6.71 2.96 9.20; Mo 0.12 -3.83 -11.13; Mo -3.54 -1.24 -11.18; Mo 3.73 1.37 -11.14; Mo 2.82 -3.78 -11.12; Mo -2.63 -3.82 -11.16; Mo -4.45 1.34 -11.18; Mo 4.64 -1.20 -11.16; Mo -6.27 -1.22 -11.18; Mo -5.36 -3.80 -11.19; Mo 6.47 1.36 -11.18; Mo 5.56 -3.78 -11.17"}, "notes_on_the_results": {"doubts": ["A form that counts at the interface moves three or more of the host's atoms by over 0.6 Å in this narrow cell, so its energy may depend on the coverage. "]}, "run_times": ["relaxations with the learned potential PET-MAD, which propose the guest's sites, 3 runs (128 to 146 atoms): 82 to 198 s each on 16 vCPUs (AMD EPYC, Intel Xeon).", "r²SCAN relaxation, 13 runs (128 to 147 atoms): 177 to 837 s each on 8 vCPUs (AMD EPYC, Intel Xeon).", "r²SCAN single point, with a search for lower electronic states, in the DFT code, 9 runs (128 to 147 atoms): 340 to 5,972 s each on 16 vCPUs (AMD EPYC, Intel Xeon).", "PBEsol stresses of the perfect crystal, for its lattice, in the DFT code (1 atoms): 5 s on 16 vCPUs (AMD EPYC).", "PBEsol single point, with a search for lower electronic states, in the DFT code (128 atoms): 319 s on 16 vCPUs (Intel Xeon).", "PBEsol single point, with a search for lower electronic states, in the DFT code, 2 runs (128 to 146 atoms): 19 to 21 s each on one H200.", "RPBE stresses of the perfect crystal, for its lattice, in the DFT code (1 atoms): 4 s on 16 vCPUs (AMD EPYC).", "RPBE single point, with a search for lower electronic states, in the DFT code (128 atoms): 795 s on 16 vCPUs (Intel Xeon).", "RPBE single point, with a search for lower electronic states, in the DFT code, 6 runs (128 to 147 atoms): 17 to 28 s each on one H100.", "PBEsol single point, with a search for lower electronic states, in the DFT code, 5 runs (146 to 147 atoms): 18 to 91 s each on one H100.", "RPBE single point, with a search for lower electronic states, in the DFT code (146 atoms): 21 s on one H200.", "r²SCAN relaxation (146 atoms): 26 s on one H200.", "r²SCAN relaxation (145 atoms): 1,237 s on 16 vCPUs (Intel Xeon).", "r²SCAN relaxation, 12 runs (145 to 147 atoms): 28 to 197 s each on one H100.", "r²SCAN single point, with a search for lower electronic states, in the DFT code (146 atoms): 49 s on one H200.", "r²SCAN single point, with a search for lower electronic states, in the DFT code, 4 runs (146 to 147 atoms): 56 to 251 s each on one H100."]}